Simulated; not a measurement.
{"formula": "Nb2GeB", "space_group": "P6_3/mmc", "property": "optical response and colour of a metal", "method": {"name": "r²SCAN", "program": "dft", "known_error": "In our tests on 21 metals, its reflectance near 633 nm missed the measured one by 4 percentage points in the median, but by 19 to 28 in copper, TiN and AuAl₂, and in an earlier test by 38 in VN."}, "notes": ["The spectrum is that of independent particles, without local fields or spin–orbit coupling. The free electrons' damping isn't calculated, but taken as 0.1 eV. The transitions between bands are smeared by 0.1 eV, and their lifetimes, which would smooth peaks and dips, are left out.", "A reflectance is a flat surface's at normal incidence, and the colour is that of its mirror reflection in daylight. They and ε are means over polarisations. The film is free-standing and has that mean ε, and the sunlight is AM1.5G. The sphere is far smaller than the wavelength, and a value for a range is a mean over photon energy.", "The lowest plasmon is taken as the first energy at which ε₁ rises through zero with an ε₂ under 2, or under 5 if that zero is sharp. The strongest peak of energy loss can lie far higher. Over 8 eV ε₁ often grazes zero, so the plasmon can be many eV wide, and another zero could have counted. Its energy hasn't been tested against measurement."], "values": {"unscreened_plasma_energy_of_free_electrons_eV": 4.54, "least_unscreened_plasma_energy_over_polarisations_eV": 3.44, "polarisation_of_plasmon_and_onset": "along c", "lowest_plasmon_eV": 19.54, "interband_onset_eV": null, "reflectance_percent": {"450 nm": 48, "550 nm": 48, "633 nm": 47, "650 nm": 47}, "permittivity_at_633_nm": {"ε1": 9.1, "ε2": 17}, "interband_ε2": {"0.5 eV": 21, "0.75 eV": 20, "1 eV": 18, "1.25 eV": 19, "1.5 eV": 20, "2 eV": 17, "3 eV": 16, "5 eV": 14}, "colour_CIELAB": {"L*": 75, "a*": -2, "b*": 0, "C*": 2}, "sunlight_absorbed_by_an_opaque_piece_percent": 48, "daylight_through_a_10_nm_film_percent": 23, "width_of_hyperbolic_range_eV": 0.0, "absorption_of_a_small_sphere_in_water_um2_per_um3": {"400 to 700 nm": 11, "700 to 1350 nm": 5.4}, "mean_interband_ε2_from_800_to_2500_nm": 19}, "structure": {"cell": {"a": 3.288, "c": 12.734}, "sites": [["Nb", "4f", "1/3", "2/3", 0.5979], ["Ge", "2c", "1/3", "2/3", 0.25], ["B", "2a", 0, 0, 0]], "relaxed_in": "r²SCAN", "starting_structure": "a calculated one from the Open Quantum Materials Database"}, "ground_state": {"method": "r²SCAN", "program": "dft", "energy_above_hull_meV_per_atom": 101, "magnetic_order": "none"}, "notes_on_the_results": {"notes": ["The free electrons' plasma energy is 4.54 eV (3.4 across c and 6.2 along c). The plasmon is given for light polarised along c, where the crystal conducts best. That polarisation's ε₁ first rises through zero at 1.13 eV, but with an ε₂ of 17 that is too damped to count as a plasmon. The lowest zero that is sharp, or has little loss, is the plasmon at 19.54 eV.", "For light polarised along c, the ε₂ of the transitions between bands is already over 1 at 0.3 eV, the lowest energy that is looked at, so no onset is given. A clear window, in which it stays under 1 just above the plasmon, is looked for only where the plasmon lies under 5 eV.", "At 633 nm, depending on the polarisation, it reflects 49% across c and 43% along c, a contrast of 5 points by the unrounded values.", "The absorption of a small sphere of it in water has no strong, clear peak between 0.5 and 5 eV, but rises to 37 μm² per μm³ by 5 eV. The sphere's plasmon needs ε₁ near −3.5 and a small ε₂.", "From 4.24 eV to 5.26 eV, ε₁ is negative for one polarisation and positive for another, and that is the widest of several such stretches. But to count as hyperbolic it has to be larger in size than ε₂ in both, and no such range is 0.05 eV wide. Within that stretch it comes nearest at 4.52 eV, where ε is −3.9 + 15i across c and 5.2 + 14i along c."]}, "run_times": {"this_property": ["r²SCAN single point with independent-particle optics (8 atoms, 676 k-points, 101 bands, k·p interpolation between the k-points): 29 s on 4 vCPUs (AMD EPYC)."]}}